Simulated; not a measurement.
{"formula": "C20H20CoN6O10", "space_group": "P-1", "property": "magnetic ordering temperature, exchange couplings and magnons", "method": {"name": "r²SCAN+rVV10 fit to collinear orders' energies, with a classical Monte Carlo", "program": "The DFT code and UppASD 6.0.2", "known_error": "On insulators in our tests, it came within a quarter of the measured ordering temperature for 8 of 17, and was mostly too high."}, "notes": ["These values belong to the calculated collinear order, which may well not be the real one, and another order would have others.", "The couplings are from the energies of collinear orders, with the relaxed crystal held. 12 runs were made, in cells of up to 114 atoms. The k-meshes have 18 to 24 points.", "The model leaves out anisotropy, which can hold a collinear order against a small gain.", "The Curie–Weiss temperature is much rougher than an ordering temperature, and can have the wrong sign where couplings compete.", "A coupling's neighbours are the number of such pairs that an atom of its first site has, on average.", "With the same couplings, quantum spins S would have mean-field and Curie–Weiss temperatures (S + 1)/S times as large as these classical ones.", "The remaining notes are on the crystal's structure and ground state.", "Without a U, the gap in r²SCAN+rVV10 of a compound with moments on an open d shell can be several times too narrow.", "r²SCAN+rVV10 can choose the wrong magnetic order, or give one to a crystal that really has none."], "caution": "Some of these results are doubtful; see the notes after them.", "structure": {"cell": {"a": 5.573, "b": 7.725, "c": 12.499, "alpha": 78.4, "beta": 89.89, "gamma": 88.98}, "sites": [["Co", "1a", 0, 0, 0], ["C", "2i", 0.0594, 0.6195, 0.1254], ["C", "2i", 0.1756, 0.9978, 0.2297], ["C", "2i", 0.2167, 0.894, 0.43], ["C", "2i", 0.2853, 0.5083, 0.8882], ["C", "2i", 0.2986, 0.3365, 0.9426], ["C", "2i", 0.312, 0.8958, 0.3265], ["C", "2i", 0.3344, 0.8085, 0.5236], ["C", "2i", 0.3527, 0.2838, 0.591], ["C", "2i", 0.4491, 0.2769, 0.4891], ["C", "2i", 0.4743, 0.1967, 0.6836], ["O", "2i", 0.0055, 0.9137, 0.7508], ["O", "2i", 0.133, 0.4457, 0.4029], ["O", "2i", 0.248, 0.9864, 0.135], ["O", "2i", 0.2894, 0.9121, 0.9157], ["O", "2i", 0.389, 0.3372, 0.3024], ["N", "2i", 0.0579, 0.5333, 0.846], ["N", "2i", 0.0816, 0.2578, 0.9339], ["N", "2i", 0.3148, 0.3597, 0.3914], ["H", "2i", 0.0099, 0.3509, 0.1979], ["H", "2i", 0.0473, 0.9623, 0.434], ["H", "2i", 0.2422, 0.6368, 0.1484], ["H", "2i", 0.1856, 0.3549, 0.5965], ["H", "2i", 0.2058, 0.9051, 0.8465], ["H", "2i", 0.2637, 0.8093, 0.6043], ["H", "2i", 0.4132, 0.6126, 0.8763], ["H", "2i", 0.4475, 0.2648, 0.9866], ["H", "2i", 0.4416, 0.9725, 0.897], ["H", "2i", 0.402, 0.2012, 0.7635]], "relaxed_in": "r²SCAN+rVV10", "starting_structure": "a measured one from the Crystallography Open Database"}, "values": {"curie_temperature_K": null, "mean_field_temperature_K": null, "curie_weiss_temperature_K": -1.7, "model_keeps_the_order": false, "magnon_bandwidth_meV": null, "mean_spins_with_what_they_induce_μB": {"Co": 3.0}, "chief_couplings": [{"pair": "Co–Co", "distance_Å": 5.57, "neighbours": 2, "J_meV": -0.18}, {"pair": "Co–Co", "distance_Å": 7.73, "neighbours": 2, "J_meV": -0.04}]}, "ground_state": {"method": "r²SCAN+rVV10", "program": "dft", "energy_above_hull_meV_per_atom": 295, "magnetic_order": "ferromagnetic", "kind_of_order_is_decided_in_this_method": false}, "notes_on_the_results": {"notes": ["They are fitted to E = −Σ J e·e over pairs of unit vectors, so a positive J favours parallel spins. There are 3 couplings, out to 12.5 Å, which take in those of longer bonds. Of the couplings, 1 is too small to tell from none, and taken as none. The fit misses the energies by 0.00 meV per spin, where those energies span 0.43 meV per spin. One of the orders lies 0.43 meV per spin below the calculated order.", "All of one atom's couplings add up to: Co −0.43 meV.", "Cooled in UppASD, the model ends in a spiral or canted state, 0.43 meV per spin below this order. In that state the Co–Co pairs at 5.57 Å that are parallel in this order have a mean cosine of −1.00, and the Co–Co pairs at 7.73 Å that are parallel in this order have a mean cosine of −1.00.", "In a classical Monte Carlo (UppASD) the cooled state orders at 0.54 K, against 1.7 K in mean field. Since that state isn't the collinear order that was calculated, neither of its temperatures is given as a value. In one direction its order has next to no stiffness, since its layers or chains are hardly coupled or since couplings cancel, and a lone layer or chain of such spins never quite orders. So the Monte Carlo's figure is only an estimate: the temperature at which the order spreads across the finite sample that was simulated, or across one of its layers. Whether and where the real crystal orders would depend on its anisotropy and on quantum fluctuations, which are left out.", "The remaining notes are on the crystal's structure and ground state.", "Its volume ends 6% smaller than in the measured structure from which it began. The calculation leaves out thermal and zero-point expansion.", "The magnetic order is undecided, since the lowest states are too close to rank with confidence."]}, "run_times": {"this_property": ["r²SCAN+rVV10 single point, 12 runs (114 atoms, spin-polarised): from 25 s (18 k-points) to 49 s (24 k-points) on 16 vCPUs (AMD EPYC), summing to 6.8 min.", "UppASD, classical Heisenberg Monte Carlo temperature scan with the model's ground state (1 spin and 2 couplings per cell, supercells of some thousands of spins): 42 s on 16 vCPUs (Intel Xeon).", "Together these used 2.0 vCPU-hours."]}}